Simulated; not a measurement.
{"fragment": "Al(acac)I2", "formula": "AlC5H7O2I2", "abbreviations": {"acac": "acetylacetonate, C5H7O2"}, "face": "θ-CuAl₂(101)", "about": "Part of a network of reactions for the thermal atomic layer deposition of CuAl2 on itself. The slab was cut from the crystal at rev-vdW-DF2's lattice (a = 6.044, c = 4.870 Å), and is 6.3 Å thick, with its lowest 42% of atoms held and Al and Cu outermost. In rev-vdW-DF2 its surface energy is 20% above that of the lowest face that was tried, (001), at chemical potentials midway between those of the film's equilibria with its two neighbouring solids. In rev-vdW-DF2's tests of this slab with Cl, CO and an adatom, a finer k-mesh than the energies' moved an energy of adsorption by up to 0.03 eV (2.5%), a wider cell (where the site was the same) by 0.01 eV (1.1%), and more held layers by 0.11 eV (10.4%), where the percentages are of those energies' mean size. By rev-vdW-DF2's static energies this ending would take up more Al even at the film's Al-poor limit, so a lone fragment here binds to a face that would probably be partly covered. The film is taken to be this form of the crystal, though it may grow in another, or be amorphous.", "method": "Plane-wave PAW DFT. rev-vdW-DF2 made the structures and vibrations, from starts that learned potentials proposed, and r²SCAN+rVV10, optB88-vdW and RPBE are single points on those structures. optB88-vdW is close kin to rev-vdW-DF2, so their agreement shows little, and RPBE has no dispersion, so it binds large fragments too weakly. A star marks what is adsorbed. Each fragment is alone in its cell on a clean face, where a film that grows is crowded and rough. Energies are electronic, with no zero-point energy unless they say so. The slab is Al64Cu32, with its lowest 40 atoms held, in a cell of 1.88 nm² by 25 Å, with a dipole correction. Its k-mesh is 2×2 shifted for structures and 2×2 shifted for energies, which are extrapolated from a Gaussian smearing of 0.2 eV. Each energy had a search for lower electronic states. rev-vdW-DF2's also tested for a magnet, and the other methods have spin only where it found one. Free molecules and solids were relaxed in rev-vdW-DF2 too, in cells and meshes of their own, and each method has one cutoff for them and the slab. Atoms count as bonded within 1.22 times the sum of their covalent radii plus 0.1 Å, and hollows of different stacking aren't told apart. Wavenumbers are with the slab held still, so by the reduced mass the stretch of a bond to one of its atoms is too low, by up to about half where that atom is much the lighter.", "search": "The learned potential PET-MAD relaxed 112 starts, which were made by docking it at random sites. It then tried 96 changes to the lowest. Another learned potential relaxed 144 more starts. DFT relaxed 5 of the proposed structures.", "known_errors": ["Against 9 binding energies of H, O and small molecules on Ru, Rh and Ir, derived from measurements, the mean absolute error was 0.33 eV (29% of the mean size) in rev-vdW-DF2, 0.49 (43%) in r²SCAN+rVV10, 0.33 (29%) in optB88-vdW and 0.29 (25%) in RPBE. In rev-vdW-DF2, all of them were too strong. RPBE's error is mostly that of NH₃ and two alkanes, which it binds too weakly or not at all. In rev-vdW-DF2, 7 differences between them of over 0.2 eV (0.61 on average) were 25% off, and 100% had the right sign. So rev-vdW-DF2 missed our pass mark (0.2 eV and 25%, with differences under 50% off and 85% right in sign). Trends between faces are barely tested. No measured case had a halogen, a precursor or a large ligand, or was on Mo or a compound.", "In all 26 whole reactions that were checked against tabulated enthalpies (of metal halides, carbonyls and RuO₄), all four methods put the way from the gaseous precursor to the film too far uphill, by a mean 1.6 to 1.9 eV a molecule (47% to 57% of the mean size). Their spread doesn't show this error, and how it's shared among the steps is unknown.", "A random 75 early fragments were searched again, about three times as hard and from another seed. In rev-vdW-DF2 that found a state over 0.1 eV lower (3% of a mean formation energy) in 6 of them, by at most 0.8 eV. The larger ones among them had had about 50 to 65 starts on PET-MAD, where later ones have 112."], "first_starts_that_became_something_else_on_PET-MAD": {"Al(acac)I* + I*": 63, "Al(acac)* + 2 I*": 6, "Al(cyclo[C(CH3)(O)C(CH3)(O)CH])I2*": 1}, "adsorption_energy_eV": {"reaction": "Al(acac)I2(g) → Al(acac)I2*", "rev-vdW-DF2": -1.16, "r²SCAN+rVV10": -1.27, "optB88-vdW": -1.31, "RPBE": 0.75, "range": "2.06 eV, 184% of their mean size (0.15 eV without RPBE)", "signs": "differ, but only by RPBE's"}, "formation_energy_eV": {"reaction": "Al(solid) + 5 CH4(g) + 2 H2O(g) + 2 HI(g) → Al(acac)I2* + 9.5 H2(g)", "rev-vdW-DF2": 0.25, "r²SCAN+rVV10": 0.6, "optB88-vdW": -0.29, "RPBE": 3.27, "range": "3.56 eV, 323% of their mean size (0.89 eV without RPBE)", "signs": "differ"}, "desorption": {"about": "Whole, by detailed balance with an ideal gas, assuming that every collision sticks with no barrier, on 15 sites a nm². It may react sooner. The adsorbate's atoms vibrate harmonically on a rigid slab, with imaginary modes and those under 50 cm⁻¹ raised to that, which understates the entropy of what is loosely bound.", "°C": [200, 300, 400], "rev-vdW-DF2_zero_point_change_on_adsorbing_eV": -0.03, "free_energy_of_adsorption_at_10_Pa_eV": {"rev-vdW-DF2": [0.4, 0.73, 1.05], "r²SCAN+rVV10": [0.3, 0.62, 0.95], "optB88-vdW": [0.26, 0.58, 0.91]}, "log10_rate_constant_per_s": {"rev-vdW-DF2": [7.9, 10.0, 11.4], "r²SCAN+rVV10": [6.8, 9.1, 10.6], "optB88-vdW": [6.3, 8.7, 10.3], "range": [1.6, 1.3, 1.1]}, "unbound_at_this_structure_or_too_weakly_bound_for_a_rate_in": ["RPBE"]}, "in_rev-vdW-DF2": {"bonded": "C to 1 Cu; O to 1 Al (×2)", "bonds_to_the_slab_Å": {"C6–Cu(s)": [2.07], "O7–Al(s)": [1.87], "O15–Al(s)": [1.94]}, "own_bonds_Å": {"C2–C6": 1.52, "Al1–O7": 1.81, "C6–O7": 1.51, "C6–C8": 1.47, "C8–C10": 1.35, "C10–C11": 1.49, "Al1–O15": 1.86, "C10–O15": 1.43, "Al1–I16": 2.54, "Al1–I17": 2.51}, "bader_charge_e": -1.36, "bader_charges_e": {"Al1": 2.32, "C2": 0.04, "C6": 0.14, "O7": -1.42, "C8": -0.06, "C10": 0.31, "C11": 0.04, "O15": -1.44, "I16": -0.7, "I17": -0.71}, "work_function_eV": {"clean": 4.58, "with_it": 4.62}, "d_band_centre_of_the_bonded_atoms_when_clean_eV": -3.3, "largest_move_of_a_slab_atom_Å": 0.57, "wavenumbers_cm-1": "23 29 29 52 66 83 95 113 139 163 193 200 232 242 273 281 346 356 357 382 404 472 549 571 603 690 720 813 841 921 991 1006 1013 1042 1130 1170 1272 1355 1360 1403 1417 1420 1436 1604 2899 2912 2952 2980 3003 3027 3055", "poses_and_their_eV_above_it_on_the_structures_mesh": [["C to 1 Cu; O to 1 Al (×2)", 0.0], ["O to 1 Al (×2); C to 1 Al; I to 1 Al and 1 Cu", 0.11]], "structure_Å": "Al1 0.00 0.00 2.76; C2 3.22 -1.84 2.61; H3 3.02 -1.55 3.65; H4 4.02 -1.20 2.21; H5 3.60 -2.88 2.61; C6 1.96 -1.75 1.77; O7 1.52 -0.30 1.81; C8 0.89 -2.65 2.22; H9 1.26 -3.60 2.62; C10 -0.45 -2.50 2.26; C11 -1.42 -3.41 2.93; H12 -2.32 -3.57 2.30; H13 -1.76 -2.96 3.88; H14 -0.96 -4.38 3.14; O15 -1.02 -1.25 1.84; I16 -0.75 2.42 2.56; I17 0.16 -0.52 5.21; Cu(s) 2.27 -2.30 -0.20; Al(s) 2.01 0.24 0.10; Al(s) -1.94 -1.23 0.13"}, "doubts": ["Some of these results are doubtful; see the notes after them."], "notes_on_the_results": {"doubts": ["In DFT 3 of its 5 starts didn't stay whole, and the lowest of those became Al(acac)I* + I*, so this minimum may be a high and short-lived one, whose energy is no guide to how strongly the face binds it."]}, "run_times": ["a search for a fragment's poses with the learned potential PET-MAD (113 atoms): 937 s on 16 vCPUs (Intel Xeon).", "relaxations with a learned potential, and not DFT (113 atoms): 33 s on one shared H100.", "rev-vdW-DF2 relaxation of a slab, 6 runs (96 to 113 atoms): 142 to 1,114 s each on 16 vCPUs (AMD EPYC, Intel Xeon).", "rev-vdW-DF2 single point on a slab, with a search for lower electronic states, 3 runs (96 to 113 atoms): 40 to 207 s each on 16 vCPUs (Intel Xeon).", "r²SCAN+rVV10 single point on a slab, with a search for lower electronic states, 2 runs (96 to 113 atoms): 123 to 136 s each on 16 vCPUs (AMD EPYC, Intel Xeon).", "optB88-vdW single point on a slab, with a search for lower electronic states, 2 runs (96 to 113 atoms): 31 to 103 s each on 16 vCPUs (AMD EPYC, Intel Xeon).", "RPBE single point on a slab, with a search for lower electronic states, 2 runs (96 to 113 atoms): 27 to 159 s each on 16 vCPUs (AMD EPYC, Intel Xeon).", "rev-vdW-DF2 force constants of an adsorbate by finite differences in the DFT code, 3 runs (113 atoms): 611 to 1,002 s each on 16 vCPUs (AMD EPYC)."]}